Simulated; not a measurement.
{"formula": "ZrO2", "crystal": "monoclinic ZrO2", "space_group": "P2_1/c", "property": "how much a point defect lowers the lattice thermal conductivity", "of": {"defect": "Sb on Zr's site", "site": "4e (0.2237, 0.0419, 0.2903)", "charge": 1, "unpaired_electrons": 0, "guest's_distance_from_that_site_in_r²SCAN_Å": 0.16, "masses_amu": {"Sb": 121.8, "Zr": 91.2}, "1e20_per_cm3_as_percent_of_the_atoms": 0.12}, "series": ["Defects on Zr's site in monoclinic ZrO2, at a charge of +1, as scatterers of heat", "Sb on Zr's site in monoclinic ZrO2, at each charge, as a scatterer of heat", "Sb on Zr's site in different crystals, at a charge of +1, as a scatterer of heat"], "method": {"programs": "VASP 6.6.1 for the forces, phono3py 4.13 for three-phonon scattering and the Boltzmann equation, FourPhonon 1.3 for four-phonon scattering, and our own scripts for the sum over the three lowest branches, isotope scattering (by Tamura's formula), relaxations, force constants and T-matrix", "steps": ["The defect's spin and starting structure were taken from a separate search of ours in VASP, among several structures.", "It was relaxed in r²SCAN in supercells of 72 and 144 sites, and from r²SCAN's structure in HSE06 and in PBEsol in 72, each at that method's own lattice constants, in a uniform background charge. Its distances and stretching constants are given for the large supercell in r²SCAN, and for the small one in the other two.", "In each of those, force constants were calculated for the guest and its first neighbours, and for any far-moved or spin-bearing atoms and their neighbours, by moves of ±0.02 Å, with symmetry used for equivalent atoms. In r²SCAN's small supercell that was done for the nearest 14 atoms, out to about the second neighbours, and every method takes the outer ones' part from there. HSE06 and PBEsol take the change from the small supercell to the large one from r²SCAN. Further out, to about 9 Å, the change in the force constants comes from the defect's strain and the pure crystal's third-order constants.", "Each phonon's rate of scattering is the T-matrix's, which holds to all orders for one defect in an endless crystal (after Mingo and others, 2010). It's averaged over the defect's orientations, multiplied by the concentration, and added to the phonon's other rates. A rate that is given for a frequency is a weighted mean over the phonons within about 12% of it, each scaled to it as the fourth power (or within about 20% and as the square, for the pure crystal's). So near a sharp resonance it can be far from the rate at that very frequency. Mass and bonds interfere, so their separate parts don't add up to the whole. A resonance here is a frequency at which one scattering channel's phase shift rises through an odd multiple of π/2, where that channel scatters as strongly as it can. It may be sharp or very broad, and is counted only if the shift goes on by at least 0.1π before it falls back. The shifts are found with the crystal's spectrum smoothed over about 0.2% of its highest frequency, so a resonance that needs a sharper feature of that spectrum, such as a flat band's edge, isn't counted. In 200 tests on coarser grids of frequencies and wavevectors, 96% gave the same result within 3%. In the others the lowest resonance moved by up to 60%, or was found on only one grid.", "The pure crystal was relaxed in each method, at 0 K and with no thermal expansion. HSE06's was relaxed in r²SCAN with the hybrid's change in the forces and stress added, as found in a supercell of 72 atoms.", "Its harmonic force constants come from moving each atom by ±0.02 Å, in r²SCAN in a supercell of 144 atoms. HSE06's and PBEsol's are those, plus the method's own difference from r²SCAN in 72 atoms. Each supercell has one k-point, away from Γ, and a cutoff of 420 eV. The dipoles' long-range part has VASP's Born charges in PBEsol, and the electronic permittivity in r²SCAN from our DFT code. It's multiplied by 1.04 in HSE06 and 0.92 in PBEsol, as fitted to their distant force constants.", "Its third- and fourth-order constants were fitted to the forces in small, randomly shaken supercells, in r²SCAN and in PBEsol. HSE06 has no fit of its own. It takes r²SCAN's, with the third order multiplied by 1.03, the ratio of the two methods' cubic forces in one shaken supercell.", "The conductivity is the lattice's alone, with three-phonon, four-phonon and natural isotope scattering, and is a mean over directions unless one is named. Relaxation times were summed over a mesh of 2,197 wavevectors, except in the three lowest branches, which our own script summed over 6,000 distinct ones that crowd towards Γ. There the three- and four-phonon rates are interpolated, with the three-phonon ones near Γ calculated on meshes two and four times as fine. For longer waves than were calculated, both are taken to fall as the square of the frequency. What the full solution of the Boltzmann equation adds to the relaxation times' result was taken from a mesh of 125 wavevectors, and the tunnelling between branches was added."], "known_error": "This method missed our pass mark against measurements at 300 K. For 11 impurities that give few free carriers, r²SCAN's added thermal resistivity is typically off by a factor of 1.6, either way, where the mark was 1.5. The worst three are off by 2.5 to 3, and the conductivity itself typically by 22%. Of 21 pairs of their samples that differ clearly, 15 are in the right order. A twelfth impurity gave no result. No oxide is in that check. It's much worse for dopants that give free carriers. For five in Si, 3C-SiC and GaN, the measured added resistivity is typically four times r²SCAN's, and can be far more, probably because the carriers' own scattering is left out. So these values aren't those of a crystal with that many free carriers. The change in the force constants is cut off beyond the nearest atoms, in every method alike. Against r²SCAN's own forces for a frozen sound wave, on ten dopants, that put the bonds' part of the scattering off by about 10% in the middle of the acoustic band, and by a typical factor of 1.5 (2.7 at worst) at the lowest frequencies tested, either way. Against published calculations of 12 defects, r²SCAN's added resistivity is within 40% for nine. For three shallow dopants it's about two to four times smaller than theirs, which we haven't explained."}, "results": {"r²SCAN": {"mean_conductivity_at_300_K_without_free_carriers_W_per_m_K": {"pure": 10.9, "1e17 per cm³": 10.9, "1e18 per cm³": 10.8, "1e19 per cm³": 10.6, "1e20 per cm³": 8.99, "1e21 per cm³": 5.14}, "defects_per_cm3_that_lower_it_by": {"a tenth": 4.6e+19, "half": 8.5e+20}, "with_1e20_defects_per_cm3": {"fall_at_300_K_percent": 17, "added_thermal_resistivity_at_300_K_m_K_per_kW": 19, "conductivity_at_300_K_with_part_of_the_scattering_W_per_m_K": {"the change of mass alone": 10.8, "the change of the bonds alone": 9.04}, "other_conductivities_W_per_m_K": {"along a, at 300 K": {"pure": 10.6, "with_defects": 8.68}, "along b, at 300 K": {"pure": 12.6, "with_defects": 10.4}, "across a and b, at 300 K": {"pure": 9.39, "with_defects": 7.87}, "at 200 K": {"pure": 17.6, "with_defects": 13.0}, "at 400 K": {"pure": 8.03, "with_defects": 7.01}, "at 600 K": {"pure": 5.47, "with_defects": 5.03}, "with boundaries that limit free paths to 20 nm, at 300 K": {"pure": 5.2, "with_defects": 4.7}, "with boundaries that limit free paths to 100 nm, at 300 K": {"pure": 7.6, "with_defects": 6.43}, "with boundaries that limit free paths to 1000 nm, at 300 K": {"pure": 9.68, "with_defects": 7.93}}, "below_which_half_of_the_heat_is_carried_by_relaxation_times_at_300_K": {"frequency_THz": {"pure": 2.9}, "free_path_nm": {"pure": 27}}, "mean_scattering_rates_of_phonons_at_300_K_per_ns": {"1.5 THz": {"by_the_defects": 13, "by_their_mass_alone": 0.063, "by_their_bonds_alone": 11, "in_the_pure_crystal": 55}, "2 THz": {"by_the_defects": 110, "by_their_mass_alone": 0.23, "by_their_bonds_alone": 70, "in_the_pure_crystal": 85}, "3 THz": {"by_the_defects": 50, "by_their_mass_alone": 2.2, "by_their_bonds_alone": 58, "in_the_pure_crystal": 170}, "4 THz": {"by_the_defects": 52, "by_their_mass_alone": 7.8, "by_their_bonds_alone": 52, "in_the_pure_crystal": 270}, "6 THz": {"by_the_defects": 62, "by_their_mass_alone": 8.2, "by_their_bonds_alone": 65, "in_the_pure_crystal": 480}, "8 THz": {"by_the_defects": 85, "by_their_mass_alone": 8.9, "by_their_bonds_alone": 85, "in_the_pure_crystal": 680}}}, "lowest_resonance": {"frequency_THz": 2.3}, "the_guest's_neighbours": [{"to": "1 O", "distance_Å": 1.96, "stretching_constant_eV_per_Å2": 12.0}, {"to": "1 O", "distance_Å": 1.98, "stretching_constant_eV_per_Å2": 10.5}, {"to": "3 O", "distance_Å": 2.03, "stretching_constant_eV_per_Å2": 7.6}, {"to": "1 O", "stretching_constant_eV_per_Å2": 3.1}, {"to": "1 O", "distance_Å": 2.59, "stretching_constant_eV_per_Å2": -3.8}], "Zr's_neighbours_in_the_pure_crystal": [{"to": "1 O", "distance_Å": 2.06, "stretching_constant_eV_per_Å2": 6.4}, {"to": "1 O", "distance_Å": 2.07, "stretching_constant_eV_per_Å2": 5.7}, {"to": "1 O", "distance_Å": 2.15, "stretching_constant_eV_per_Å2": 3.5}, {"to": "2 O", "distance_Å": 2.17, "stretching_constant_eV_per_Å2": 3.2}, {"to": "1 O", "distance_Å": 2.26, "stretching_constant_eV_per_Å2": 1.2}, {"to": "1 O", "distance_Å": 2.26, "stretching_constant_eV_per_Å2": -0.1}], "principal_stiffnesses_against_moving_that_atom_alone_eV_per_Å2": {"Sb": [26.0, 33.8, 34.5], "Zr in the pure crystal": [21.6, 22.9, 23.0]}}, "HSE06": {"mean_conductivity_at_300_K_without_free_carriers_W_per_m_K": {"pure": 10.7, "1e17 per cm³": 10.7, "1e18 per cm³": 10.7, "1e19 per cm³": 10.5, "1e20 per cm³": 9.42, "1e21 per cm³": 5.93}, "defects_per_cm3_that_lower_it_by": {"a tenth": 8e+19, "half": "over 1e21"}, "with_1e20_defects_per_cm3": {"fall_at_300_K_percent": 12, "added_thermal_resistivity_at_300_K_m_K_per_kW": 13, "conductivity_at_300_K_with_part_of_the_scattering_W_per_m_K": {"the change of mass alone": 10.6, "the change of the bonds alone": 9.56}, "other_conductivities_W_per_m_K": {"along a, at 300 K": {"pure": 10.7, "with_defects": 9.38}, "along b, at 300 K": {"pure": 12.0, "with_defects": 10.5}, "across a and b, at 300 K": {"pure": 9.44, "with_defects": 8.4}, "at 200 K": {"pure": 17.5, "with_defects": 14.1}, "at 400 K": {"pure": 7.95, "with_defects": 7.28}, "at 600 K": {"pure": 5.42, "with_defects": 5.15}, "with boundaries that limit free paths to 20 nm, at 300 K": {"pure": 5.15, "with_defects": 4.7}, "with boundaries that limit free paths to 100 nm, at 300 K": {"pure": 7.5, "with_defects": 6.59}, "with boundaries that limit free paths to 1000 nm, at 300 K": {"pure": 9.53, "with_defects": 8.31}}, "below_which_half_of_the_heat_is_carried_by_relaxation_times_at_300_K": {"frequency_THz": {"pure": 2.9}, "free_path_nm": {"pure": 27}}, "mean_scattering_rates_of_phonons_at_300_K_per_ns": {"1.5 THz": {"by_the_defects": 2.1, "by_their_mass_alone": 0.06, "by_their_bonds_alone": 1.8, "in_the_pure_crystal": 54}, "2 THz": {"by_the_defects": 9.0, "by_their_mass_alone": 0.21, "by_their_bonds_alone": 6.9, "in_the_pure_crystal": 86}, "3 THz": {"by_the_defects": 75, "by_their_mass_alone": 2.0, "by_their_bonds_alone": 60, "in_the_pure_crystal": 170}, "4 THz": {"by_the_defects": 60, "by_their_mass_alone": 7.8, "by_their_bonds_alone": 58, "in_the_pure_crystal": 280}, "6 THz": {"by_the_defects": 64, "by_their_mass_alone": 8.2, "by_their_bonds_alone": 68, "in_the_pure_crystal": 490}, "8 THz": {"by_the_defects": 93, "by_their_mass_alone": 8.6, "by_their_bonds_alone": 92, "in_the_pure_crystal": 690}}}, "lowest_resonance": {"frequency_THz": 6.5}, "the_guest's_neighbours": [{"to": "1 O", "distance_Å": 1.95, "stretching_constant_eV_per_Å2": 12.9}, {"to": "1 O", "distance_Å": 1.97, "stretching_constant_eV_per_Å2": 10.9}, {"to": "2 O", "distance_Å": 2.0, "stretching_constant_eV_per_Å2": 9.2}, {"to": "1 O", "distance_Å": 2.02, "stretching_constant_eV_per_Å2": 8.6}, {"to": "1 O"}, {"to": "1 O", "distance_Å": 2.7, "stretching_constant_eV_per_Å2": -3.4}], "Zr's_neighbours_in_the_pure_crystal": [{"to": "1 O", "distance_Å": 2.05, "stretching_constant_eV_per_Å2": 6.2}, {"to": "1 O", "distance_Å": 2.06, "stretching_constant_eV_per_Å2": 5.4}, {"to": "3 O", "distance_Å": 2.15, "stretching_constant_eV_per_Å2": 3.3}, {"to": "1 O", "distance_Å": 2.25, "stretching_constant_eV_per_Å2": 1.0}, {"to": "1 O", "distance_Å": 2.26, "stretching_constant_eV_per_Å2": -0.5}], "principal_stiffnesses_against_moving_that_atom_alone_eV_per_Å2": {"Sb": [28.1, 36.4, 36.9], "Zr in the pure crystal": [22.1, 23.4, 23.7]}}, "PBEsol": {"mean_conductivity_at_300_K_without_free_carriers_W_per_m_K": {"pure": 10.8, "1e17 per cm³": 10.8, "1e18 per cm³": 10.8, "1e19 per cm³": 10.6, "1e20 per cm³": 9.12, "1e21 per cm³": 5.52}, "defects_per_cm3_that_lower_it_by": {"a tenth": 5.1e+19, "half": "over 1e21"}, "with_1e20_defects_per_cm3": {"fall_at_300_K_percent": 16, "added_thermal_resistivity_at_300_K_m_K_per_kW": 17, "conductivity_at_300_K_with_part_of_the_scattering_W_per_m_K": {"the change of mass alone": 10.7, "the change of the bonds alone": 9.16}, "other_conductivities_W_per_m_K": {"along a, at 300 K": {"pure": 10.4, "with_defects": 8.67}, "along b, at 300 K": {"pure": 12.8, "with_defects": 10.8}, "across a and b, at 300 K": {"pure": 9.34, "with_defects": 7.93}, "at 200 K": {"pure": 17.9, "with_defects": 13.5}, "at 400 K": {"pure": 7.98, "with_defects": 7.05}, "at 600 K": {"pure": 5.42, "with_defects": 5.01}, "with boundaries that limit free paths to 20 nm, at 300 K": {"pure": 5.16, "with_defects": 4.72}, "with boundaries that limit free paths to 100 nm, at 300 K": {"pure": 7.55, "with_defects": 6.49}, "with boundaries that limit free paths to 1000 nm, at 300 K": {"pure": 9.64, "with_defects": 8.03}}, "below_which_half_of_the_heat_is_carried_by_relaxation_times_at_300_K": {"frequency_THz": {"pure": 2.8}, "free_path_nm": {"pure": 28}}, "mean_scattering_rates_of_phonons_at_300_K_per_ns": {"1.5 THz": {"by_the_defects": 16, "by_their_mass_alone": 0.066, "by_their_bonds_alone": 13, "in_the_pure_crystal": 55}, "2 THz": {"by_the_defects": 120, "by_their_mass_alone": 0.24, "by_their_bonds_alone": 83, "in_the_pure_crystal": 86}, "3 THz": {"by_the_defects": 47, "by_their_mass_alone": 2.3, "by_their_bonds_alone": 54, "in_the_pure_crystal": 170}, "4 THz": {"by_the_defects": 42, "by_their_mass_alone": 7.7, "by_their_bonds_alone": 42, "in_the_pure_crystal": 270}, "6 THz": {"by_the_defects": 49, "by_their_mass_alone": 7.7, "by_their_bonds_alone": 51, "in_the_pure_crystal": 480}, "8 THz": {"by_the_defects": 67, "by_their_mass_alone": 9.0, "by_their_bonds_alone": 64, "in_the_pure_crystal": 710}}}, "lowest_resonance": {"frequency_THz": 2.3}, "the_guest's_neighbours": [{"to": "1 O", "distance_Å": 1.99, "stretching_constant_eV_per_Å2": 9.6}, {"to": "1 O", "distance_Å": 2.0, "stretching_constant_eV_per_Å2": 9.0}, {"to": "2 O", "distance_Å": 2.06, "stretching_constant_eV_per_Å2": 6.2}, {"to": "1 O", "distance_Å": 2.07, "stretching_constant_eV_per_Å2": 6.0}, {"to": "1 O", "distance_Å": 2.13, "stretching_constant_eV_per_Å2": 1.7}, {"to": "1 O", "distance_Å": 2.35, "stretching_constant_eV_per_Å2": -2.7}], "Zr's_neighbours_in_the_pure_crystal": [{"to": "1 O", "distance_Å": 2.05, "stretching_constant_eV_per_Å2": 6.1}, {"to": "1 O", "distance_Å": 2.06, "stretching_constant_eV_per_Å2": 5.7}, {"to": "1 O", "distance_Å": 2.15, "stretching_constant_eV_per_Å2": 3.6}, {"to": "1 O", "distance_Å": 2.15, "stretching_constant_eV_per_Å2": 3.3}, {"to": "1 O", "distance_Å": 2.17, "stretching_constant_eV_per_Å2": 3.3}, {"to": "1 O", "distance_Å": 2.23, "stretching_constant_eV_per_Å2": 1.7}, {"to": "1 O", "distance_Å": 2.25, "stretching_constant_eV_per_Å2": 0.0}], "principal_stiffnesses_against_moving_that_atom_alone_eV_per_Å2": {"Sb": [23.1, 29.4, 30.3], "Zr in the pure crystal": [21.0, 22.5, 22.7]}}}, "structure": {"host": {"cell_in_Å": {"r²SCAN": {"a": 5.153, "b": 5.229, "c": 5.327, "β": 99.356}, "HSE06": {"a": 5.146, "b": 5.204, "c": 5.318, "β": 99.431}, "PBEsol": {"a": 5.128, "b": 5.215, "c": 5.293, "β": 99.557}}, "sites_in_r²SCAN": [["Zr", "4e", 0.2237, 0.0419, 0.2903], ["O", "4e", 0.0506, 0.7425, 0.5215], ["O", "4e", 0.4302, 0.1654, 0.6567]], "starting_structure": "a measured one from the Crystallography Open Database"}, "the_guest's_place_in_r²SCAN_as_fractions_of_the_cell": [0.239, 0.028, 0.316], "nearby_atoms_in_r²SCAN_in_Å_from_the_guest_with_x_along_a_and_y_in_the_plane_of_a_and_b": [["Sb", 0.0, 0.0, 0.0], ["O", 1.67, -1.02, 0.17], ["O", 1.03, 1.48, -0.82], ["O", 0.7, 0.69, 1.78], ["O", -0.69, -1.24, -1.45], ["O", -1.53, 1.12, 0.75], ["O", -1.06, -1.45, 1.08], ["O", -1.29, 1.22, -1.88], ["Zr", 2.49, -0.38, 2.11], ["Zr", -0.47, 2.27, 2.5], ["Zr", -2.75, -0.38, 2.09], ["Zr", -2.3, -2.54, -0.55]]}, "notes": {"on all the methods": ["These values are for this defect alone, spread at random, with no clusters or precipitates. The higher concentrations may be far more than the crystal can dissolve.", "A charged defect comes with free carriers or with other defects that balance its charge, and their own scattering is left out, as is any heat that carriers conduct. For a shallow dopant, the free carriers can scatter more than the dopant does.", "The charge's pull on the ions is included only within the supercell. In 16 tests in r²SCAN, carrying it on to 11 Å by Coulomb's law typically raised the added resistivity by about 10% (from −4 to +21%), so it's probably a little low here, unless other charges screen that pull. The rates at the lowest frequencies typically rose by half, and at most nearly threefold, while some others fell. In 56 more tests it moved the lowest resonance by over 10% in about a tenth, and at most by a factor of two.", "Spin–orbit coupling is left out.", "In r²SCAN, the added resistivity at 1e20 per cm³ changes by 1.2% without the finest mesh of wavevectors, by relaxation times, and by 1.3% if the second neighbours' own force constants come from the strain alone.", "One of the pure crystal's shear moduli can be found from its long waves in two ways, which elasticity requires to agree. As speeds of sound, they differ by 9% in r²SCAN, probably from errors in the supercell's most distant force constants. ", "The fit of r²SCAN's third-order constants leaves 11% of the cubic forces unexplained, against 3 to 6% in most of our crystals, so the pure crystal's scattering is less sure.", "The pure crystal's own force constants and scattering rates were calculated once beforehand, in 842 core-hours, which the runs below leave out.", "VASP prints its BRMIX warning once in a charged cell's first, rough run, since that starts from neutral atoms' density. That one is harmless."]}, "run_times": ["r²SCAN relaxation in VASP (72 atoms): 1,032 s on 16 vCPUs (AMD EPYC).", "r²SCAN force constants in VASP, 3 runs (72 atoms): 2,125 to 3,762 s each on 16 vCPUs (AMD EPYC).", "the change in the force constants, and the supercell's stability, 4 runs: 1 to 2 s each on 4 vCPUs (AMD EPYC).", "r²SCAN relaxation in VASP (144 atoms): 970 s on 32 vCPUs (AMD EPYC).", "r²SCAN force constants in VASP, 8 runs (144 atoms): 1,078 to 2,293 s each on 32 vCPUs (AMD EPYC, Intel Xeon).", "the T-matrix, and the Boltzmann equation in phono3py, 3 runs: 154 to 179 s each on 16 vCPUs (AMD EPYC, Intel Xeon).", "the scattering's phase shifts, for any resonances, 3 runs: 67 to 101 s each on 16 vCPUs (AMD EPYC).", "HSE06 relaxation in VASP (72 atoms): 1,568 s on 32 vCPUs (Intel Xeon).", "HSE06 force constants in VASP, 4 runs (72 atoms): 2,210 to 3,584 s each on 32 vCPUs (Intel Xeon).", "PBEsol relaxation in VASP (72 atoms): 277 s on 16 vCPUs (Intel Xeon).", "PBEsol force constants in VASP (72 atoms): 1,848 s on 16 vCPUs (Intel Xeon)."]}